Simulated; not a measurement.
{"material": "amorphous Si₃N₄", "defect": "V in place of Si", "method": "These results are calculated by density functional theory, in the hybrid HSE06 unless a key names another functional. The film is modelled by 6 periodic cells, with no surface, which were chosen from 32 for a low energy, a wide gap and few dangling bonds. First learned NEP potentials quenched them from the melt at about 20 K/ps and a chosen density, with springs against gas molecules, and the learned PET-MAD-S 1.6 annealed those. r²SCAN then aged each by keeping whichever of over 100 local disturbances lowered it, and r²SCAN+rVV10 relaxed it to zero stress. Plain r²SCAN then relaxed its atoms once more. Each site is a random Si atom of a cell. The film only relaxes about the defect, and isn't melted or annealed with it, so an impurity that was there during growth may be bonded otherwise. Our plane-wave PAW DFT code relaxed each charge at fixed volume and spin, first in r²SCAN (500 eV) from distorted starts and from the neighbouring charges' structures, and then in HSE06 (450 eV) from the best of those, at Γ. Spin–orbit coupling and zero-point motion are left out. Charged cells have Kumagai and Oba's correction, and vertical levels that of Gake et al., both in our own code, with the film's dielectric constants from perturbation theory in r²SCAN, at Γ in one to three of its cells.", "known_error": "In our tests, mostly on vacancies, H and main-group guests in oxides and nitrides, a site's thermodynamic level in HSE06 moved by 0.05 eV in VASP at the same structures (root mean square), by 0.2 in a cell four times as large, and by 0.2 with 60% more starts, which moved a mean of six sites by 0.1. Most hardly moved, and a few by 1 eV or more. Those starts moved HSE06's vertical levels by 0.4 eV, and formation energies in both HSE06 and r²SCAN by 0.2, apart from two sites in Si₃N₄. Where we compared them, HSE06's gaps of such cells lay from about 1.5 eV under measured ones (SiO₂ and AlN) to about 1 over (Nb₂O₅), so whether a level near an edge is in a real film's gap isn't settled.", "check_against_measurements": "We found no measured level of an identified defect in an amorphous nitride. In HSE06, eleven vertical levels in amorphous oxides were 0.9 eV from measured absorption, photoemission and detrapping energies (root mean square), which misses our bar of 0.6, though an absorption also has the attraction that these leave out. The error in a change was 1.2 eV, against 2.1 for predicting none. HSE06's thermodynamic levels in two silicate glasses failed against redox potentials in melts: under 80% of pairs were in order, and changes were worse than predicting none. A melt compensates each charge and these cells don't, and the errors follow the defect's charge, by about 1 eV for each unit.", "definitions": "A level is the Fermi level at which two relaxed charges are equal in energy, whatever barrier lies between them. A vertical level keeps the atoms of its first charge, and has no attraction between electron and hole. Each method's edges are its own highest filled and lowest empty levels of the same cell with nothing added. They can be tail states, and they and the film's own traps can lie on the miscoordinated atoms that a fast quench leaves. U is the level at which a charge gains an electron less that at which it loses one. It is given only at sites where every carrier is on or beside the defect, and the spin on the V changes in both steps with no bond between anions made or broken, so its mean needn't be the difference of the mean levels. A carrier counts as spread if under about half of it lies in a sphere of 15 atoms' volume. So small a cell can't hold a shallow, hydrogen-like state. A state with no unpaired electron is spin-restricted. Each method has its own state of each charge, which is the lowest that it found, except that one with a spread carrier has to be 0.7 eV lower to count, and one with a carrier trapped elsewhere 0.5 eV. Charges that weren't tried can be lower, as the film itself can trap further carriers. A bond is any contact within 0.45 Å of the covalent radii's sum that no third atom bridges at over 80°. Formation energies have the Fermi level at the method's own valence edge, and exchange atoms with bcc V and Si. They leave out what the glass itself gained, where undoing the defect shows a gain. If the V held all the change, its formal valence would be the charge plus 4. An atom's spin or share is that in its Voronoi cell.", "charges_tried": ["+1", "0", "−1", "−2"], "site": "2 of 6", "place_angstrom": [5.6, 5.83, 3.87], "bonds_of_the_Si_that_was_there_in_r2scan": "N at 1.71, N at 1.71, N at 1.72, N at 1.90 Å", "the_host_cells_atoms_by_number_of_bonds_in_r2scan": {"N": {"2": 1, "3": 60, "4": 3}, "Si": {"4": 46, "5": 2}}, "structure_before_relaxing_made_from_the_r2scan_host": {"lattice_angstrom": [[10.619, -0.158, -0.106], [-0.158, 10.69, -0.141], [-0.106, -0.141, 10.479]], "positions_angstrom": {"N1": [0.55, 4.46, 7.62], "N2": [4.6, 6.64, 1.6], "N3": [0.06, 0.04, 9.48], "N4": [8.17, 7.61, 5.54], "N5": [5.01, 1.41, 7.91], "N6": [9.99, 6.92, 7.73], "N7": [3.79, 0.19, 2.84], "N8": [1.54, 6.43, 2.78], "N9": [5.34, 2.45, 2.53], "N10": [9.63, 4.79, 9.61], "N11": [8.57, 9.39, 0.23], "N12": [2.85, 2.61, 3.83], "N13": [8.96, 4.4, 1.33], "N14": [6.06, 8.9, 1.23], "N15": [9.39, 5.34, 3.94], "N16": [0.97, 1.73, 7.36], "N17": [8.9, 1.53, 7.37], "N18": [7.3, 2.91, 9.3], "N19": [1.65, 4.62, 5.12], "N20": [2.07, 8.1, 8.61], "N21": [0.48, 9.07, 1.73], "N22": [0.34, 3.34, 2.8], "N23": [2.88, 5.61, 7.9], "N24": [4.03, 3.67, 6.18], "N25": [1.42, 6.94, 6.08], "N26": [4.28, 9.87, 5.14], "N27": [3.47, 9.45, 0.34], "N28": [5.15, 1.53, 4.97], "N29": [1.36, 10.52, 4.1], "N30": [-0.05, 8.21, 4.43], "N31": [8.09, 2.64, 3.16], "N32": [10.11, 2.69, 4.92], "N33": [9.4, 1.93, 0.3], "N34": [3.03, 3.09, 8.62], "N35": [6.72, 2.96, 6.47], "N36": [8.3, 8.12, 2.8], "N37": [1.63, 1.11, 1.49], "N38": [6.93, 7.29, 7.66], "N39": [3.98, 5.3, 3.74], "N40": [2.85, 8.22, 4.15], "N41": [4.43, 7.19, 9.51], "N42": [4.89, 9.41, 8.45], "N43": [5.58, 4.73, 8.1], "N44": [5.77, 7.71, 4.06], "N45": [2.2, 6.57, 0.4], "N46": [4.1, 1.62, 0.25], "N47": [9.72, 0.06, 5.54], "N48": [6.36, 5.55, 5.37], "N49": [7.35, 0.08, 9.34], "N50": [6.81, -0.2, 6.52], "N51": [6.74, 5.3, 2.7], "N52": [0.83, 9.57, 6.78], "N53": [9.88, 0.44, 2.74], "N54": [7.0, 0.95, 1.13], "N55": [2.98, 3.95, 1.55], "N56": [4.83, 7.48, 6.45], "N57": [7.17, 5.92, -0.07], "N58": [9.87, 6.99, 0.83], "N59": [8.34, 4.55, 7.32], "N60": [5.41, 4.22, 0.36], "N61": [8.78, 9.35, 7.65], "N62": [2.68, 0.18, 8.81], "N63": [6.59, 10.54, 3.47], "N64": [0.72, 2.88, 10.04], "Si65": [0.19, 9.79, 5.16], "Si66": [4.62, 8.1, 0.63], "Si67": [0.58, 10.62, 2.52], "Si68": [3.36, 0.32, 1.18], "Si69": [1.91, 2.86, 2.38], "Si70": [5.16, 2.37, 6.41], "Si71": [6.01, 0.01, 8.06], "Si72": [3.22, 4.07, 4.69], "Si73": [8.54, 7.73, 7.23], "Si74": [5.89, 0.03, 5.09], "Si75": [6.84, 1.52, 2.72], "Si76": [4.31, 8.19, 5.04], "Si77": [7.69, 1.59, 10.31], "Si78": [8.51, -0.06, 6.72], "Si79": [5.98, 5.63, 1.19], "Si80": [3.21, 9.35, 9.07], "Si81": [0.13, 4.29, 4.31], "Si82": [1.45, 7.29, 4.33], "Si83": [6.7, 8.83, 2.92], "Si84": [3.69, 1.57, 9.02], "Si85": [9.71, 1.98, 3.33], "Si86": [8.93, 9.93, 9.21], "Si87": [9.95, 3.58, 0.15], "Si88": [8.23, 4.39, 2.87], "Si89": [1.65, 5.39, 6.66], "Si90": [4.47, 3.08, 1.15], "Si91": [3.94, 4.32, 7.79], "Si92": [1.3, 3.11, 8.44], "Si93": [10.22, 1.64, 6.21], "Si94": [6.99, 10.07, 0.37], "Si95": [4.25, 1.71, 3.57], "Si96": [9.39, 8.5, 1.46], "Si97": [3.05, 5.73, 2.02], "Si98": [9.09, 7.19, 4.14], "Si99": [6.51, 7.19, 5.89], "Si100": [0.37, 1.46, 0.15], "Si101": [1.14, 0.17, 8.07], "Si102": [8.85, 5.76, 0.32], "Si103": [7.93, 2.86, 7.65], "Si104": [2.77, 6.66, 9.3], "Si105": [0.94, 7.31, 1.36], "Si106": [5.31, 7.75, 8.09], "Si107": [6.71, 4.64, 6.7], "Si108": [2.96, 9.94, 4.0], "Si109": [6.38, 4.36, 9.57], "Si110": [0.9, 7.96, 7.35], "Si111": [9.78, 5.19, 8.0], "V112": [5.6, 5.83, 3.87]}}, "gap_in_hse06_ev": 4.48, "gap_in_r2scan_ev": 3.59, "levels": [{"charges": "+1/0", "above_valence_edge_in_hse06_ev": 0.91, "below_conduction_edge_in_hse06_ev": 3.57, "above_valence_edge_in_r2scan_ev": 0.66}, {"charges": "0/−1", "above_valence_edge_in_hse06_ev": 2.27, "below_conduction_edge_in_hse06_ev": 2.21, "above_valence_edge_in_r2scan_ev": 1.93}, {"charges": "−1/−2", "above_valence_edge_in_hse06_ev": 3.63, "below_conduction_edge_in_hse06_ev": 0.85, "above_valence_edge_in_r2scan_ev": 2.95, "notes_on_hse06": ["Here a carrier lies mainly on the film's atoms beyond the defect's first neighbours at charge −2, in a trap that the film has anyway or that the defect made."]}], "vertical_levels": [{"from_charge": "+1", "to_charge": "0", "above_valence_edge_in_hse06_ev": 1.98, "below_conduction_edge_in_hse06_ev": 2.5}, {"from_charge": "0", "to_charge": "+1", "above_valence_edge_in_hse06_ev": 0.06, "below_conduction_edge_in_hse06_ev": 4.42}, {"from_charge": "0", "to_charge": "−1", "above_valence_edge_in_hse06_ev": 3.02, "below_conduction_edge_in_hse06_ev": 1.46}, {"from_charge": "−1", "to_charge": "0", "above_valence_edge_in_hse06_ev": 1.55, "below_conduction_edge_in_hse06_ev": 2.92}], "u_by_charge_in_hse06_ev": {"0": 1.36}, "states_in_hse06": [{"charge": "+1", "unpaired_electrons": 0, "lowest_of_the_charges_tried_at_fermi_levels": "below 0.91 eV", "formation_energy_in_r2scan_ev": -0.02, "correction_included_in_hse06_ev": 0.27, "bonds_of_the_added_V": "N at 1.66, N at 1.76, N at 1.83, N at 2.02, N at 2.51 Å", "other_minima": [{"uncorrected_energy_over_this_in_hse06_ev": 0.52, "unpaired_electrons": 2, "carriers": "some trapped elsewhere in the film"}], "unpaired_electrons_tried_in_either_method": [0, 2], "starts": {"HSE06": 2, "r²SCAN": 14}, "largest_force_ev_per_angstrom": 0.026, "relaxed_positions_of_atoms_that_moved_over_0.15_angstrom": {"N39": [4.08, 5.16, 3.93], "N44": [5.8, 7.89, 4.14], "Si72": [3.16, 3.95, 4.77], "Si97": [2.91, 5.76, 1.73]}}, {"charge": "0", "unpaired_electrons": 1, "carriers": "on or beside the defect", "lowest_of_the_charges_tried_at_fermi_levels": "above 0.91 eV and below 2.27 eV", "formation_energy_in_r2scan_ev": 0.64, "bonds_of_the_added_V": "N at 1.79, N at 1.85, N at 1.87, N at 2.06, N at 2.30 Å", "atoms_with_most_spin": [{"atom": "V112", "spin": 0.99}], "unpaired_electrons_tried_in_either_method": [1], "starts": {"HSE06": 1, "r²SCAN": 7}, "largest_force_ev_per_angstrom": 0.039, "relaxed_positions_of_atoms_that_moved_over_0.15_angstrom": {"N44": [5.82, 7.94, 4.17], "V112": [5.49, 5.96, 3.72]}}, {"charge": "−1", "unpaired_electrons": 2, "carriers": "on or beside the defect", "lowest_of_the_charges_tried_at_fermi_levels": "above 2.27 eV and below 3.63 eV", "formation_energy_in_r2scan_ev": 2.57, "correction_included_in_hse06_ev": 0.14, "bonds_of_the_added_V": "N at 1.87, N at 1.91, N at 1.96, N at 2.09, N at 2.29 Å", "atoms_with_most_spin": [{"atom": "V112", "spin": 1.81}], "unpaired_electrons_tried_in_either_method": [0, 2], "starts": {"HSE06": 1, "r²SCAN": 13}, "largest_force_ev_per_angstrom": 0.027, "relaxed_positions_of_atoms_that_moved_over_0.15_angstrom": {"N39": [3.76, 5.24, 3.66], "N44": [5.83, 7.99, 4.19], "V112": [5.47, 6.0, 3.7]}}, {"charge": "−2", "unpaired_electrons": 3, "carriers": "some trapped elsewhere in the film", "lowest_of_the_charges_tried_at_fermi_levels": "above 3.63 eV", "formation_energy_in_r2scan_ev": 5.52, "correction_included_in_hse06_ev": 0.6, "bonds_of_the_added_V": "N at 1.87, N at 1.92, N at 1.96, N at 2.10, N at 2.30 Å", "atoms_with_most_spin": [{"atom": "V112", "spin": 1.82}, {"atom": "Si94", "spin": 0.54, "from_the_added_atom_angstrom": 5.4, "bonds": "N at 1.76, N at 1.76, N at 1.78, N at 2.15 Å"}], "other_minima": [{"uncorrected_energy_over_this_in_hse06_ev": 0.0, "unpaired_electrons": 1}, {"uncorrected_energy_over_this_in_hse06_ev": 0.57, "unpaired_electrons": 3, "carriers": "on or beside the defect"}, {"uncorrected_energy_over_this_in_hse06_ev": 1.04, "unpaired_electrons": 1, "carriers": "on or beside the defect"}], "unpaired_electrons_tried_in_either_method": [1, 3], "starts": {"HSE06": 5, "r²SCAN": 15}, "largest_force_ev_per_angstrom": 0.045, "relaxed_positions_of_atoms_that_moved_over_0.15_angstrom": {"N14": [6.03, 8.84, 1.46], "N39": [3.75, 5.23, 3.67], "N44": [5.86, 7.98, 4.27], "N49": [7.44, 0.2, 9.18], "Si76": [4.34, 8.3, 5.15], "Si94": [6.8, 9.93, 0.31], "V112": [5.46, 6.0, 3.72]}}]}